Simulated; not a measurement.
{"what": "The passage of one Zr atom through monolayer 1H-TaS₂ with O in place of one S of the upper face.", "series": ["Metals through monolayer 1H-TaS₂ with O in place of one S of the upper face (the metal changes)", "Zr through openings in monolayer 1H-TaS₂ (the opening changes)", "Zr through sheets with O in place of one chalcogen of the upper face (the sheet changes)"], "method": "Plane-wave PAW DFT in our DFT code, with a smooth cutoff about 540 eV, Gaussian smearing of 0.1 eV, a dipole correction and a search for lower electronic states at each minimum and top. Structures, and every value that names no other method, are from rev-vdW-DF2 on a shifted 2×2 k-mesh, at its own lattice constant. The values of r²SCAN+rVV10, RPBE are single points at those structures, and not their own minima or saddles. RPBE has no dispersion. In our tests r²SCAN+rVV10 made cells of this sheet magnetic with no guest, which is probably false and makes that method's values noisy. Each value under energies includes the change that rev-vdW-DF2 gave on a shifted 4×4 k-mesh. The periodic cell is neutral, with one guest, and the sheet free-standing, with no substrate, metal film or field. Energies are static, with no zero-point or thermal terms, and with collinear spin and no spin–orbit coupling.", "search": "The learned potential PET-MAD-S 1.6 proposed the structures: it dropped the atom on up to ten spots of each face (or of one, where they're alike) and put it at 16 random places in the sheet, all within 2.5 Å of the defect's middle, and relaxed 14 ways through, of which 3 had their minima relaxed in DFT. The minima and tops given here were then relaxed in rev-vdW-DF2, with every atom free and the cell fixed, the tops by a climbing elastic band. The atom was also dropped into the widest channel in rev-vdW-DF2 itself. The path is the lowest over all those hops, which may be joined through copies by symmetry. Hops that looked far lower than the highest weren't climbed. No path was tried on which the atom stays behind in place of one of the sheet's, so a lower route may exist.", "lab_check": "The barriers are unchecked, as we found no measured one for a metal's passage through a known opening. Against related measurements, mostly on supported sheets or bulk crystals, r²SCAN+rVV10 missed two of our marks. Taking a top under the free atom's energy plus 0.3 eV as passable, it gave 4 of 5 reported outcomes (3 of them inferred with DFT's help), but not the only one that was blocked, Au at bilayer silica. For K on graphene it gave a binding 46% (0.46 eV) stronger, and a height just over 7% lower, than those on graphite, against marks of 25% and 7%. It met our marks on 6 bond lengths in graphene's holes (1.2% off on average; 4 are EXAFS fits of N-doped carbon powders) and on adatoms' sites and magnetism (5 of 6 right, but not Co's site).", "known_errors": "The search can miss a lower path or minimum. A second one, with other random starts and twice the effort, moved 5 of 58 random cases' barriers by over 0.1 eV: one down by 0.4 eV (53%), and four up by 8 to 14%. Another learned potential led DFT to a barrier over 0.1 eV lower in 2 of 27 (by 4 to 5%), and to such a deeper minimum in 1 of 28 (by 7% of its binding). Cells about twice as large moved 10 barriers by 0.05 eV on average (1.5% of their mean, but 45% of the smallest), and their binding energies by up to 7%, though the cases that depend most on the k-mesh weren't among them. In 4 cases VASP, on the same structures, differed by up to 0.02 eV in the barrier (at most 8%) and up to 0.13 eV in the binding energy (29% of that one).", "definitions": "A minimum counts if the guest has pulled none of the sheet's atoms from its place and lies within 3.3 Å of the defect's axis, or else only where no other was found. A landing is the lowest such one that an atom dropped from that side relaxed into, which can lie within the sheet, or at which the proposed paths stopped at over 2.1 Å from the middle on that side, if the way from there has the same top. A barrier is the path's top over that landing, so it leaves out the energy to get away again afterwards. The binding energy is the free atom's and the empty sheet's, less that of the deepest minimum that counts, which needn't lie on the path. A height is over the sheet's middle plane, as that lies about the atom. The solid metal is hcp Zr.", "empty_sheet": {"cell": "Ta16O1S31", "unstrained_lattice_constant_A": 3.325, "faces_are_alike": false, "widest_straight_channel_radius_to_the_nuclei_A": 1.86, "cell_moment_muB": {"rev-vdW-DF2": 0.0, "r²SCAN+rVV10": 0.16, "RPBE": 0.0}, "work_function_of_the_upper_face_eV": 6.12, "about": "This is the lowest form that was found from starts near the plain cut. One whose atoms have hopped to other sites could be lower.", "largest_move_as_the_opening_relaxed_A": 0.2}, "free_atom_moment_muB": {"rev-vdW-DF2": 2.0, "r²SCAN+rVV10": 4.0, "RPBE": 2.0}, "energies": {"barrier_from_above_eV": {"rev-vdW-DF2": 3.6, "r²SCAN+rVV10": 3.61, "RPBE": 3.09}, "barrier_from_below_eV": {"rev-vdW-DF2": 3.11, "r²SCAN+rVV10": 3.09, "RPBE": 2.7}, "binding_energy_eV": {"rev-vdW-DF2": 8.03, "r²SCAN+rVV10": 7.53, "RPBE": 7.06}, "top_over_the_free_atom_eV": {"rev-vdW-DF2": -4.43, "r²SCAN+rVV10": -3.92, "RPBE": -3.97}, "deepest_minimum_over_the_solid_metal_eV": {"rev-vdW-DF2": -1.68}, "top_over_the_solid_metal_eV": {"rev-vdW-DF2": 1.92}, "deepest_minimum_over_an_adatom_on_the_perfect_sheet_eV": {"rev-vdW-DF2": -0.55, "r²SCAN+rVV10": -0.74, "RPBE": -0.51}, "top_over_an_adatom_on_the_perfect_sheet_eV": {"rev-vdW-DF2": 3.05, "r²SCAN+rVV10": 2.87, "RPBE": 2.58}}, "agreement": {"barrier_from_above": "The 3 functionals span 0.52 eV (14% of rev-vdW-DF2's value), and agree on the sign.", "binding_energy": "The 3 functionals span 0.97 eV (12% of rev-vdW-DF2's value), and agree on the sign.", "top_over_the_free_atom": "The 3 functionals span 0.51 eV (12% of rev-vdW-DF2's value), and agree on the sign."}, "rates": {"about": "log₁₀ of the passages a second of an atom at the upper landing, by Arrhenius's law with an assumed, and not calculated, attempt frequency of 10¹³ per second. It leaves out getting away on the far side, and the atom's leaving by easier ways.", "at_100_C": {"rev-vdW-DF2": -35.6, "r²SCAN+rVV10": -35.8, "RPBE": -28.7, "spread_in_decades": 7.0}, "at_400_C": {"rev-vdW-DF2": -14.0, "r²SCAN+rVV10": -14.0, "RPBE": -10.1, "spread_in_decades": 3.9}}, "landing_from_above": {"height_A": 2.3, "nearest_neighbours_A": {"O": [1.99], "S": [2.39, 2.4], "Ta": [2.92, 2.93, 3.28]}, "guest_hirshfeld_moment_muB": 0.0, "guest_bader_charge_e": 1.64, "largest_move_of_a_sheet_atom_A": 0.18, "cell_moment_muB": {"rev-vdW-DF2": 0.0, "r²SCAN+rVV10": 1.92, "RPBE": 0.0}, "work_function_of_the_upper_face_eV": 5.14}, "landing_from_below": {"height_A": -2.48, "nearest_neighbours_A": {"S": [2.35, 2.35, 2.36], "Ta": [3.12, 3.13, 3.13]}, "guest_hirshfeld_moment_muB": 0.0, "guest_bader_charge_e": 1.56, "largest_move_of_a_sheet_atom_A": 0.32, "cell_moment_muB": {"rev-vdW-DF2": 0.0, "r²SCAN+rVV10": 1.73, "RPBE": 0.0}, "work_function_of_the_upper_face_eV": 6.02}, "top_of_the_path": {"height_A": 1.89, "nearest_neighbours_A": {"O": [1.96], "S": [2.49, 2.55, 2.57, 2.96], "Ta": [2.91, 3.24, 3.38]}, "guest_hirshfeld_moment_muB": 0.0, "guest_bader_charge_e": 2.01, "sheet_bonds_opened": ["O–Ta from 2.06 to 4.40 Å", "S–Ta from 2.51 to 5.98 Å", "S–Ta from 2.49 to 3.84 Å", "S–Ta from 2.49 to 4.96 Å", "S–Ta from 2.47 to 4.83 Å"], "sheet_bonds_made": ["S–Ta from 4.24 to 2.40 Å"], "largest_move_of_a_sheet_atom_A": 3.07, "cell_moment_muB": {"rev-vdW-DF2": 0.0, "r²SCAN+rVV10": 0.03, "RPBE": 0.0}, "work_function_of_the_upper_face_eV": 5.34, "energy_of_bending_the_sheet_alone_eV": 6.57}, "path": {"about": "From above to below, in rev-vdW-DF2, without the finer mesh. Energies count from the landing from above, and the images' include the smearing's entropy.", "steps": [{"minimum_eV": 0.0, "height_A": 2.3, "nearest_neighbours_A": {"O": [1.99], "S": [2.39, 2.4], "Ta": [2.92, 2.93, 3.28]}}, {"hop": "not climbed, as it looked far lower than the highest"}, {"minimum_eV": 0.0, "height_A": 2.3, "nearest_neighbours_A": {"O": [1.99], "S": [2.39, 2.39], "Ta": [2.92, 2.92, 3.28]}}, {"hop": "climbed", "top_eV": 3.49, "images_height_A": [2.3, 2.22, 2.14, 2.12, 1.83, 1.72, 1.93, 2.34, 2.45], "images_eV": [0.0, 0.84, 2.17, 3.18, 3.28, 3.19, 3.12, 3.49, 3.28], "images_cell_moment_muB": [0, 0, 0, 0, 0, 0, 0, 0, 0], "its_dips_relaxed": [{"minimum_eV": 3.1, "height_A": 1.97, "nearest_neighbours_A": {"O": [1.96], "S": [2.49, 2.52, 2.65, 2.78], "Ta": [2.81, 3.12, 3.24]}}]}, {"minimum_eV": 3.29, "height_A": 2.45, "nearest_neighbours_A": {"O": [1.93], "S": [2.51, 2.55, 2.57], "Ta": [2.92, 3.27]}}, {"hop": "climbed", "top_eV": 3.61, "images_height_A": [2.45, 1.89, 1.38, 0.69, 0.25, -0.03, -0.29, -0.56, -0.92], "images_eV": [3.28, 3.62, 3.45, 3.07, 2.61, 2.3, 2.78, 2.59, 2.21], "images_cell_moment_muB": [0, 0, 0, 0, 0, 0, 0, 0, 0], "its_dips_relaxed": [{"minimum_eV": 2.24, "height_A": -0.08, "nearest_neighbours_A": {"O": [2.15], "S": [2.46, 2.52, 2.58, 2.63], "Ta": [3.04, 3.21, 3.21, 3.36, 3.49]}}]}, {"minimum_eV": 2.2, "height_A": -0.92, "nearest_neighbours_A": {"O": [2.29], "S": [2.42, 2.42, 2.46, 2.64], "Ta": [3.06, 3.1, 3.15, 3.34, 3.57]}}, {"hop": "climbed", "top_eV": 3.18, "images_height_A": [-0.92, -0.93, -1.24, -1.5, -1.67, -1.82, -2.14, -2.41, -2.48], "images_eV": [2.21, 2.55, 3.19, 2.72, 2.5, 2.02, 1.93, 0.93, 0.5], "images_cell_moment_muB": [0, 0, 0, 0, 0, 0, 0, 0, 0]}, {"minimum_eV": 0.51, "height_A": -2.48, "nearest_neighbours_A": {"S": [2.35, 2.35, 2.36], "Ta": [3.12, 3.13, 3.13]}}], "crosses_this_far_from_the_axis_A": 1.7, "higher_paths_tops_eV": [3.85, 3.89]}, "structures": {"about": "Cartesian positions in Å, from rev-vdW-DF2, of the guest and of 24 of the sheet's atoms about its way.", "cell": [[13.302, 0.0, 0.0], [-6.651, 11.52, 0.0], [0.0, 0.0, 17.0]], "empty": ["Ta -1.56 0.92 -0.04", "O 0.02 -0.03 0.97", "S 0.00 0.00 -1.77", "S -1.64 2.83 1.54", "S -1.69 2.88 -1.56", "Ta 1.69 -4.79 0.03", "Ta -0.03 -1.82 -0.04", "S 1.62 -2.82 1.55", "S 1.64 -2.88 -1.55", "Ta 1.55 0.95 -0.03", "S 3.25 0.01 1.54", "S 3.32 0.02 -1.54", "Ta 0.03 3.80 -0.02", "S 1.65 2.83 1.56", "S 1.69 2.87 -1.58", "Ta 3.33 -1.94 -0.01", "S 4.98 -2.88 1.57", "Ta 5.00 0.95 0.03", "S -3.26 0.00 1.53", "S -3.33 0.02 -1.54", "Ta -1.70 -4.79 0.02", "Ta -3.29 -1.94 -0.02", "S -1.62 -2.84 1.56", "S -1.64 -2.90 -1.58"], "landing_from_above": ["Zr -1.24 -0.71 2.28", "Ta -1.61 0.96 -0.08", "O 0.12 0.07 1.06", "S -0.02 -0.01 -1.72", "S -1.60 2.80 1.59", "S -1.68 2.89 -1.58", "Ta 1.66 -4.77 0.04", "Ta 0.03 -1.87 -0.08", "S 1.62 -2.79 1.58", "S 1.66 -2.91 -1.58", "Ta 1.63 0.94 -0.10", "S 3.28 0.02 1.51", "S 3.33 0.00 -1.60", "Ta 0.00 3.81 -0.02", "S 1.66 2.83 1.52", "S 1.66 2.89 -1.60", "Ta 3.30 -1.91 -0.02", "S 4.97 -2.86 1.56", "Ta 4.99 0.99 -0.02", "S -3.40 0.09 1.61", "S -3.33 -0.01 -1.53", "Ta -1.67 -4.85 -0.01", "Ta -3.32 -1.92 0.05", "S -1.62 -2.98 1.62", "S -1.67 -2.88 -1.53"], "landing_from_below": ["Zr 1.73 -1.00 -2.60", "Ta -1.60 0.92 0.00", "O 0.04 -0.03 0.83", "S -0.24 0.13 -1.92", "S -1.62 2.82 1.58", "S -1.73 2.90 -1.51", "Ta 1.68 -4.88 0.09", "Ta -0.04 -1.84 -0.15", "S 1.61 -2.78 1.46", "S 1.65 -3.13 -1.62", "Ta 1.57 0.95 -0.16", "S 3.21 0.00 1.46", "S 3.53 0.14 -1.62", "Ta 0.02 3.80 -0.02", "S 1.64 2.78 1.51", "S 1.69 2.91 -1.63", "Ta 3.33 -1.92 -0.09", "S 4.96 -2.86 1.53", "Ta 5.06 0.99 0.09", "S -3.25 -0.01 1.58", "S -3.38 0.05 -1.51", "Ta -1.67 -4.78 0.03", "Ta -3.28 -1.92 -0.02", "S -1.59 -2.81 1.52", "S -1.68 -2.92 -1.63"], "top_of_the_path": ["Zr 0.74 -1.11 1.78", "Ta -1.61 1.04 -0.48", "O -0.06 0.33 0.72", "S -0.06 0.24 -2.12", "S -1.65 2.83 1.23", "S -1.74 3.04 -1.86", "Ta 1.72 -4.87 0.10", "Ta -0.34 -3.75 2.32", "S 1.96 -3.35 2.11", "S 1.32 -2.59 -0.94", "Ta 1.51 1.07 -0.49", "S 3.02 -0.03 1.39", "S 3.30 -0.05 -1.70", "Ta 0.00 3.95 -0.28", "S 1.60 2.84 1.26", "S 1.73 3.04 -1.85", "Ta 3.41 -2.00 -0.09", "S 5.05 -2.87 1.50", "Ta 5.02 0.91 -0.14", "S -3.21 0.08 1.28", "S -3.38 -0.01 -1.85", "Ta -1.62 -5.01 -0.02", "Ta -3.55 -1.81 -0.18", "S -0.67 -1.86 3.69", "S -1.38 -2.67 0.42"]}, "run_times": ["relaxation with rev-vdW-DF2 in our DFT code (3 atoms): 9 s on 8 vCPUs (AMD EPYC).", "starting structures, relaxed by the learned potential PET-MAD-S 1.6 (48 atoms): 43 s on 4 vCPUs (AMD EPYC).", "rev-vdW-DF2 relaxations in our DFT code, with searches for lower electronic states, 22 runs (48 to 49 atoms): 152 to 877 s each on 16 vCPUs (AMD EPYC, Intel Xeon).", "a search for resting places and paths, by the learned potential PET-MAD-S 1.6 (49 atoms): 1,402 s on 8 vCPUs (AMD EPYC).", "rev-vdW-DF2 climbing elastic band in our DFT code, with a search for lower electronic states at its top, 7 runs (49 atoms): 661 to 2,060 s each on 16 vCPUs (AMD EPYC, Intel Xeon).", "single points in our DFT code, with searches for lower electronic states, by rev-vdW-DF2, r²SCAN+rVV10, RPBE, 5 runs (1 to 49 atoms): 262 to 4,595 s each on 16 vCPUs (AMD EPYC, Intel Xeon).", "single points in our DFT code, with searches for lower electronic states, by rev-vdW-DF2 (48 atoms): 268 s on 16 vCPUs (Intel Xeon).", "rev-vdW-DF2 single points of the free atom in our DFT code, from 2 starts of its spin, with searches for lower electronic states (1 atoms): 201 s on 8 vCPUs (AMD EPYC).", "r²SCAN+rVV10 single points of the free atom in our DFT code, from 2 starts of its spin, with searches for lower electronic states (1 atoms): 683 s on 8 vCPUs (Intel Xeon).", "RPBE single points of the free atom in our DFT code, from 2 starts of its spin, with searches for lower electronic states (1 atoms): 250 s on 8 vCPUs (Intel Xeon).", "rev-vdW-DF2 relaxation of the solid metal in our DFT code (2 atoms): 45 s on 8 vCPUs (Intel Xeon)."]}